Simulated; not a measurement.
{"formula": "MnAmS3", "space_group": "Pnma", "property": "relaxed structure and formation energy", "method": {"name": "r²SCAN", "program": "dft", "known_error": "On compounds of Pa to Cm in our tests, with or without rVV10, it missed over 50 measured formation enthalpies by 0.07 to 0.08 eV per atom and 147 volumes by 2.2% on average."}, "notes": ["DFT took every step of the relaxation. No distortion of lower symmetry was looked for, except any that an order of spins or orbitals brings, so the crystal may be unstable against one.", "The values with spin–orbit coupling rest on a further run, with no atom moved and the spins started along c. All the others leave it out. With Pa to Cm we haven't tested the coupling's effect on the formation energy against measurement, and it can differ much between functionals and between programs.", "The hull is built from a list of measured and predicted phases of these elements, in the same method. Most of those were relaxed by a learned potential and then loosely by DFT, which in a few left the potential's cell as it was.", "In our tests the cohesive energies of 22 transition metals missed by 0.4 eV per atom on average, and a compound carries its elements' errors in proportion.", "In our tests the cohesive energies of Th to Cm missed by up to 1 eV per atom.", "The density takes Am's mass number as 243.", "The states at the Fermi level are averaged over about 0.1 eV.", "A label such as S1 counts that element's sites, in the structure's order.", "Our list of phases has no other structure of this formula, so none was compared.", "Nearly all the compounds of Am from which the hull is built are copies of like elements' compounds, so a missing competing phase is likelier than usual.", "A partly filled 5f shell has several states in r²SCAN, and a calculation can end in one that is up to 0.1 eV per atom above the lowest, with another gap and another ranking of the magnetic orders. In our tests against measurement, r²SCAN bound trivalent americium too weakly, by about 0.8 eV for each Am atom, and tetravalent by 0.4. So it can make americium divalent where it really isn't.", "The moments on americium are the spins alone, without the orbital moment. In trivalent americium, the usual kind, the orbital moment cancels the spin, so americium may really have no moment.", "Americium has no stable isotope, so this crystal is radioactive.", "r²SCAN puts the filled 5f levels of americium too high and the empty ones too low, which can close a gap, and then makes its magnetic order unreliable.", "Without a U, r²SCAN can turn an insulating sulfide or selenide with moments into a metal, as r²SCAN did GaV₄S₈ in our tests, though most such metals had no gap in HSE06 either.", "r²SCAN can give a metal moments that are too large, or that the real one lacks, and can choose the wrong order."], "caution": "Some of these results are doubtful; see the notes after them.", "values": {"formation_energy_eV_per_atom": -1.456, "energy_above_hull_meV_per_atom": 9, "cohesive_energy_eV_per_atom": 4.33, "band_gap_eV": 0.0, "states_at_fermi_level_per_eV_per_atom": 0.51, "unenhanced_sommerfeld_coefficient_mJ_per_K2_per_mol_of_atoms": 1.2, "density_g_per_cm3": 6.86, "volume_Å3_per_atom": 19.08, "magnetic_order": "ferromagnetic", "kind_of_order_is_decided_in_this_method": true, "net_moment_μB_per_formula_unit": 10.0, "formation_energy_with_spin_orbit_eV_per_atom": -1.472, "band_gap_with_spin_orbit_eV": 0.0, "states_at_fermi_level_with_spin_orbit_per_eV_per_atom": 0.68, "dimensions_of_bonding": 3, "is_polar": false, "nearest_neighbours_Å": {"Mn–S": 2.35, "Am–S": 2.93}, "neighbours": {"Mn": "6 S at 2.35 to 2.48 Å [MnS₆ octahedron, angles 81 to 100°]", "Am": "9 S at 2.93 to 3.08 Å", "S1": "3 Mn (1 at 2.41 and 2 at 2.45 Å) and 2 Am at 3.03 and 3.08 Å", "S2": "2 Mn at 2.48 Å (99° apart) and 3 Am (2 at 2.93 and 1 at 3.02 Å)", "S3": "1 Mn at 2.35 Å and 4 Am (2 at 2.93 and 2 at 2.95 Å)"}, "shortest_distances_of_other_pairs_Å": {"Mn–Mn": 3.44, "Mn–Am": 3.53, "Am–Am": 3.76}, "lowest_mixture_of_other_formulas": [{"formula": "Am3S4", "space_group": "I-43d", "share_of_atoms": 0.467, "formation_energy_eV_per_atom": -2.149, "structure_is_by_analogy": true}, {"formula": "MnS2", "space_group": "P-3m1", "share_of_atoms": 0.4, "formation_energy_eV_per_atom": -0.782, "structure_is_by_analogy": true}, {"formula": "MnS", "space_group": "F-43m", "share_of_atoms": 0.133, "formation_energy_eV_per_atom": -1.12, "structure_is_from": "the Materials Project"}], "energy_above_that_mixture_meV_per_atom": 9}, "structure": {"cell": {"a": 7.704, "b": 3.758, "c": 13.18}, "sites": [["Mn", "4c", 0.1617, 0.25, 0.0549], ["Am", "4c", 0.405, 0.25, 0.8284], ["S", "4c", 0.0206, 0.25, 0.8914], ["S", "4c", 0.1553, 0.25, 0.4954], ["S", "4c", 0.3076, 0.25, 0.2117]], "relaxed_in": "r²SCAN", "before_relaxation": {"source": "a guess, made by putting other elements into another crystal's structure, with its cell estimated from like compounds, by learned potentials and a fit to DFT's volumes", "space_group": "Pnma", "cell": {"a": 7.753, "b": 3.852, "c": 12.992}, "sites": [["Mn", "4c", 0.1575, 0.25, 0.0531], ["Am", "4c", 0.4103, 0.25, 0.8298], ["S", "4c", 0.0247, 0.25, 0.8883], ["S", "4c", 0.1527, 0.25, 0.4944], ["S", "4c", 0.3031, 0.25, 0.2124]]}}, "notes_on_the_results": {"notes": ["Through its 6 S, Mn shares a face with 1 Am, edges with 4 Mn and 4 Am, and corners with 5 Am. Through its 9 S, Am shares faces with 1 Mn and 4 Am, edges with 4 Mn and 2 Am, and corners with 5 Mn and 4 Am.", "The formation energy is relative to antiferromagnetic δ-Mn (lower in r²SCAN than its usual form), distorted double hcp Am (antiferromagnetic in r²SCAN, unlike the real metal) and orthorhombic S₈.", "The MnS in the mixture lies 45 meV per atom below its usual form, which is in space group Fm-3m (COD 9008675).", "The relaxed crystal is itself among the listed phases, one built by analogy with a form of SmCrS₃.", "Spin–orbit coupling's change in the states at the Fermi level is so large that it may come from a sharp peak in the density of states, and is then unreliable."]}, "run_times": {"relaxation_and_ground_state": ["r²SCAN single point (20 atoms, 24 k-points, spin-polarised): 1.9 min on 4 vCPUs (Intel Xeon).", "r²SCAN single point, 20 runs (spin-polarised): from 18 s (20 atoms, 84 k-points, light settings) to 90 s (40 atoms, 48 k-points, light settings) on 16 vCPUs, summing to 20 min.", "r²SCAN relaxation, 2 runs (20 atoms, 120 k-points, spin-polarised): 2.8 min (7 steps) and 5.2 min (8 steps) on 16 vCPUs.", "r²SCAN single point with band energies, 2 runs (20 atoms, 240 k-points, spin-polarised): 2.5 min (bands at 4 k-points) and 3.1 min (bands at 128 k-points) on 16 vCPUs (Intel Xeon).", "r²SCAN single point with density of states (20 atoms, 64 k-points, 512-point k-mesh for the density of states, spin-polarised): 36 s on 16 vCPUs (AMD EPYC).", "r²SCAN+SOC single point with density of states (20 atoms, 64 k-points, 512-point k-mesh for the density of states): 15 min on 16 vCPUs (Intel Xeon).", "Together these used 13 vCPU-hours."]}}